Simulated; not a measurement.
{"fragment": "H", "formula": "H", "covered_by": "CO*, 4 in the cell, or 3.9 a nm²", "face": "Ir(111)", "about": "Part of a network of reactions for the thermal atomic layer deposition of Ir on itself. The slab was cut from the crystal at rev-vdW-DF2's lattice (a = 3.859 Å), and is 11.1 Å thick, with its lowest 67% of atoms held. In rev-vdW-DF2's tests of this slab with Cl, CO and an adatom, a finer k-mesh than the energies' moved an energy of adsorption by up to 0.02 eV (1.0%), a wider cell (where the site was the same) by 0.05 eV (2.3%), and more held layers by 0.06 eV (2.9%), where the percentages are of those energies' mean size.", "method": "Plane-wave PAW DFT in our DFT code. rev-vdW-DF2 made the structures and vibrations, from starts that learned potentials proposed, and r²SCAN+rVV10, optB88-vdW and RPBE are single points on those structures. optB88-vdW is close kin to rev-vdW-DF2, so their agreement shows little. RPBE has no dispersion, so it binds large fragments too weakly, to the slab and to each other. A star marks what is adsorbed. Energies are electronic, with no zero-point energy unless they say so. PET-MAD ran with D3 dispersion. The slab is Ir96, with its lowest 64 atoms held, in a cell of 1.03 nm² by 27.5 Å, with a dipole correction. Its k-mesh is 2×2 shifted for structures and 3×3 shifted for energies, which are extrapolated from a Gaussian smearing of 0.2 eV. Each energy had a search for lower electronic states. rev-vdW-DF2's also tested for a magnet, and the other methods have spin only where it found one. In a bond or a structure the slab's atoms are marked (s) and the layer's (l), and z is from the slab's highest atom under the layer alone. Atoms count as bonded within 1.22 times the sum of their covalent radii plus 0.1 Å, and hollows of different stacking aren't told apart. Wavenumbers are with the slab held still, so by the reduced mass the stretch of a bond to one of its atoms is too low, by up to about half where that atom is much the lighter. The layer is held still too, so the stretch of a heavy atom's bond to one of its light atoms can be several times too low. The layer's copies are spectators, and whatever the equation names is added to them. Every structure has that same count, which stay whole on the slab but are arranged anew, and its energy is taken against the layer alone, as its own search arranged it, which needn't be the lowest way. What is added can squeeze the spectators into the rest of a small cell, which can cost more than on a wide face at this coverage. Only a metal atom that is added, bare or in a complex, may bond to spectators, and not if one of its ligands is their like. Any other bond to one counts as another species, and so as another step. Whether such a layer would form, or last at a process's temperature, isn't tested here.", "the_layer_alone_in_rev-vdW-DF2": {"copies_by_their_bonds": {"C to 1 Ir": 4}}, "known_errors": ["Against 9 binding energies of H, O and small molecules on Ru, Rh and Ir, derived from measurements, the mean absolute error was 0.33 eV (29% of the mean size) in rev-vdW-DF2, 0.49 (43%) in r²SCAN+rVV10, 0.33 (29%) in optB88-vdW and 0.29 (25%) in RPBE. In rev-vdW-DF2, all of them were too strong. RPBE's error is mostly that of NH₃ and two alkanes, which it binds too weakly or not at all. In rev-vdW-DF2, 7 differences between them of over 0.2 eV (0.61 on average) were 25% off, and 100% had the right sign. So rev-vdW-DF2 missed our pass mark (0.2 eV and 25%, with differences under 50% off and 85% right in sign). Trends between faces are barely tested. No measured case had a halogen, a precursor or a large ligand, or was on Mo or a compound.", "That check is of clean faces. Among spectators only two values were checked, water's binding among O on Ru and CO's barrier to burning among O on Rh (with 0.44 of a layer, against the measured 0.5), and the mean absolute error was 0.18 eV (20% of the mean size) in rev-vdW-DF2, 0.33 (37%) in r²SCAN+rVV10, 0.18 (21%) in optB88-vdW and 0.27 (30%) in RPBE. These are too few for a pass.", "A lower arrangement may exist. A fragment that is no step's reactant has seldom had such a start.", "Of 161 random states and tops on covered faces, a search twice as long from another seed found one lower by over 0.1 eV for 29 (18%), by 1.12 eV at most, and only a higher one for 25. It found one for 1 of the 2 that had none.", "In 14 random cases with no spin in the narrower cells, VASP's r²SCAN+rVV10 gave the saddles' heights over their two ends within 0.008 eV of this program's on average (1.0% of their mean size), and 0.04 eV at worst."], "search": "The learned potential PET-MAD relaxed 72 starts, and then 32 changes to the lowest. Some were set aside, as it bonded to a spectator (4 starts). Another learned potential relaxed the lowest again. DFT relaxed 5 of the proposed structures.", "reaction": "0.5 H2(g) → H*", "its_energy_eV": {"covered": {"rev-vdW-DF2": -0.38, "r²SCAN+rVV10": -0.5, "optB88-vdW": -0.34, "RPBE": -0.21, "range": "0.29 eV, 81% of their mean size (0.16 eV without RPBE)", "signs": "agree"}, "clean": {"rev-vdW-DF2": -0.5, "r²SCAN+rVV10": -0.62, "optB88-vdW": -0.47, "RPBE": -0.37}}, "rise_from_the_clean_face_eV": {"rev-vdW-DF2": 0.12, "r²SCAN+rVV10": 0.12, "optB88-vdW": 0.13, "RPBE": 0.16, "range": "0.04 eV, 30% of their mean size (0.01 eV without RPBE)", "signs": "agree"}, "in_rev-vdW-DF2": {"bonded": "H to 1 Ir", "bonded_on_the_clean_face": "H to 1 Ir", "bonds_to_the_slab_Å": {"H1–Ir(s)": [1.6]}, "bader_charge_e": -0.07, "work_function_eV": {"the_layer_alone": 5.99, "with_it": 5.99}, "wavenumbers_cm-1": "400 568 2115", "to_the_nearest_spectators_Å": ["H1–C(l) 2.83", "H1–C(l) 2.84", "H1–C(l) 5.46"], "structure_Å": "H1 0.00 0.00 1.42; Ir(s) 0.01 0.01 -0.18; C(l) 1.40 -2.43 1.84; C(l) -1.40 2.43 1.84; C(l) -2.72 -4.72 1.84"}, "run_times": ["a search for a fragment's layers with the learned potential PET-MAD (136 atoms): 3,047 s on 16 vCPUs (AMD EPYC).", "anneals by molecular dynamics, and relaxations with a learned potential, and not DFT (104 atoms): 102 s on one shared H100.", "relaxations with a learned potential, and not DFT, 2 runs (104 to 105 atoms): 1 to 2 s each on one shared H100.", "rev-vdW-DF2 relaxation of a slab in our DFT code, 10 runs (104 to 105 atoms): 62 to 165 s each on 16 vCPUs (AMD EPYC, Intel Xeon).", "rev-vdW-DF2 single point on a slab in our DFT code, with a search for lower electronic states, 4 runs (104 to 105 atoms): 61 to 556 s each on 16 vCPUs (AMD EPYC, Intel Xeon).", "a search for a fragment's poses with the learned potential PET-MAD (97 atoms): 74 s on 16 vCPUs (Intel Xeon).", "a search for a fragment's poses among spectators with the learned potential PET-MAD (105 atoms): 269 s on 16 vCPUs (Intel Xeon).", "r²SCAN+rVV10 single point on a slab in our DFT code, with a search for lower electronic states, 2 runs (104 to 105 atoms): 226 to 272 s each on 16 vCPUs (AMD EPYC).", "optB88-vdW single point on a slab in our DFT code, with a search for lower electronic states, 2 runs (104 to 105 atoms): 69 to 240 s each on 16 vCPUs (AMD EPYC, Intel Xeon).", "RPBE single point on a slab in our DFT code, with a search for lower electronic states, 2 runs (104 to 105 atoms): 55 to 72 s each on 16 vCPUs (AMD EPYC).", "rev-vdW-DF2 force constants of an adsorbate by finite differences in our DFT code (105 atoms): 260 s on 16 vCPUs (Intel Xeon)."]}